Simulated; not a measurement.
{"formula": "LiGaAs2O7", "space_group": "C2", "property": "surface energy and band edges", "of": {"face": "(1 1 0)", "terminations": ["O, with O at 0.10 Å and Li at 0.55 Å beneath it as cut", "O, with GaO at 0.36 Å beneath it as cut"]}, "method": {"name": "r²SCAN on a slab", "program": "dft"}, "notes": ["The cut breaks 8.2 Ga–O (1.98 to 2.01 Å) and 4.1 Li–O (2.06 Å) bonds per nm², besides 4.1 Li–O (2.83 Å) contacts, for the two new faces together.", "The slab's two sides differ, so its energy and stress are their means, and any pair of numbers is in the order of the terminations.", "The slab is bare and stoichiometric. A learned potential (PET-OMat) chose its cut.", "The remaining notes are on the crystal's structure and ground state.", "The gap in r²SCAN is typically 20 to 30% too narrow, by our tests."], "caution": "Some of these results are doubtful; see the notes after them.", "structure": {"cell": {"a": 6.654, "b": 8.191, "c": 4.703, "beta": 104.17}, "sites": [["Li", "2a", 0, 0, 0], ["Ga", "2a", 0, 0.3752, 0], ["As", "4c", 0.2151, 0.7152, 0.4065], ["O", "2b", 0, 0.8014, 0.5], ["O", "4c", 0.1067, 0.1946, 0.2736], ["O", "4c", 0.1631, 0.5308, 0.2633], ["O", "4c", 0.25, 0.3578, 0.8336]], "relaxed_in": "r²SCAN", "starting_structure": "a calculated one from the Materials Project", "slab": {"atoms": 44, "thickness_A": 20.3, "surface_cell": {"a": 4.7, "b": 5.28, "gamma": 81.1}}}, "values": {"mean_surface_energy_J_per_m2": null, "ionisation_energy_eV": null, "electron_affinity_eV": null}, "ground_state": {"method": "r²SCAN", "program": "dft", "energy_above_hull_meV_per_atom": 0, "magnetic_order": "none"}, "notes_on_the_results": {"notes": ["As cut, the slab has an electric field inside, from a polar cut or from charge that passes between its sides, and it wasn't relaxed. Another termination of this face needn't have one. Such a field tilts a slab's levels, and makes its energy depend on its thickness. So its figures are unreliable, and none is given as a value."], "on_the_method": {"known_error": "None applies, since it gives no value."}}, "run_times": {"this_property": ["The learned potential PET-OMat, first guess at the structure, which DFT may not use (11 atoms): 12 s on 4 vCPUs (AMD EPYC).", "The learned potential PET-OMat, screening and relaxations of candidate slabs, 4 runs (at most 128 atoms): from 2.1 min (1 face) to 20 min (14 faces) on 16 vCPUs, summing to 27 min.", "r²SCAN single point, 15 runs: from 15 s (33 atoms, 16 k-points, cell with vacuum) to 2.8 min (55 atoms, 99 k-points, cell with vacuum) on 16 vCPUs, summing to 14 min.", "r²SCAN single point, 5 runs: from 10 s (11 atoms, 90 k-points) to 30 s (66 atoms, 4 k-points, cell with vacuum) on 4 vCPUs (AMD EPYC), summing to 80 s.", "r²SCAN relaxation in a fixed cell, 7 runs (cell with vacuum): from 18 s (33 atoms, 12 k-points, 8 steps) to 4.1 min (121 atoms, 6 k-points, 16 steps) on 16 vCPUs, summing to 9.3 min.", "r²SCAN single point with band energies, 3 runs (cell with vacuum): from 1.7 min (110 atoms, 12 k-points, bands at 16 k-points) to 2.9 min (121 atoms, 6 k-points, bands at 17 k-points) on 16 vCPUs (AMD EPYC), summing to 6.8 min.", "r²SCAN single point with band energies, 2 runs (11 atoms, bands at 1 k-point): 7 s (75 k-points) and 8 s (48 k-points) on 4 vCPUs (AMD EPYC).", "HSE06 single point with band energies (11 atoms, 48 k-points, bands at 3 k-points): 14 s on 16 vCPUs (AMD EPYC).", "HSE06 single point (66 atoms, 4 k-points, cell with vacuum): 68 s on 16 vCPUs (AMD EPYC).", "Together these used 16 vCPU-hours.", "These runs were for 5 cuts of its faces together."]}}